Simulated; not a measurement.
{"formula": "La8CoRh2Cu", "space_group": "P2/m", "property": "Bader charges", "method": {"name": "r²SCAN, with Bader's analysis of the density", "program": "our DFT code", "known_error": "In our tests on over 100 crystals, our DFT code's and VASP's mean charges of an element differed by 0.01 e in the median, and by about 0.3 e at most, in perchlorates, where our DFT code's match a calculation with all the electrons."}, "notes": ["Sites are numbered by element in the order of the structure's list, and are given only where an element's atoms differ by 0.05 e or more.", "A Bader charge is not an oxidation state: in a salt it's usually smaller, and in an alloy it also counts how the atoms share the space.", "Our own script averages the atoms' charges, and gives any maximum of the density on a bond between two like atoms of a non-metal or metalloid to those atoms.", "Electrons between the atoms, as in an electride, count as an atom's unless the density has a maximum there.", "The remaining notes are on the crystal's structure and ground state.", "r²SCAN puts the magnetic metals Cr, Fe and Co too low in energy beside many of their compounds, so one that has been made can seem unstable, most of all where that element is among its competing phases."], "caution": "The crystal's structure or ground state is in some doubt; see the notes after the results.", "structure": {"cell": {"a": 6.29, "b": 8.7, "c": 6.89, "beta": 92.47}, "sites": [["La", "2m", 0.3746, 0, 0.7391], ["La", "2n", 0.3889, 0.5, 0.7353], ["La", "4o", 0.1102, 0.2317, 0.2413], ["Co", "1a", 0, 0, 0], ["Rh", "2l", 0.5, 0.2508, 0.5], ["Cu", "1b", 0, 0.5, 0]], "relaxed_in": "r²SCAN", "starting_structure": "a calculated one from the Alexandria database"}, "values": {"mean_charges_e": {"La": 0.97, "Co": -1.85, "Rh": -2.09, "Cu": -1.73}, "charges_of_unlike_sites_e": {"La1": 0.99, "La2": 1.05, "La3": 0.92}, "mean_basin_volumes_Å3": {"La": 30.3, "Co": 29.2, "Rh": 35.3, "Cu": 34.4}}, "ground_state": {"method": "r²SCAN", "program": "our DFT code", "energy_above_hull_meV_per_atom": 90, "magnetic_order": "ferromagnetic"}, "notes_on_the_results": {"notes": ["The remaining notes are on the crystal's structure and ground state.", "DFT often gives a metal weak moments that the real one lacks, so this one's may not be real."]}, "run_times": {"this_property": ["Our DFT code, r²SCAN single point with Bader charges (12 atoms, 224 k-points, spin-polarised): 2.2 min on 16 vCPUs (AMD EPYC)."]}}